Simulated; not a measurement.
{"material": "Fe(110) on AlPO₄(10−12) (berlinite structure)", "family": "metal films on oxides and halides", "design": {"metal": "Fe(110)", "substrate": "AlPO4(10-12)"}, "interface": "Fe(110) on AlPO₄(10−12) (berlinite structure)", "metal_structure": "bcc", "model": "A clean film on a clean face, at 0 K. It is strained to a common cell with at least six of its atoms to a layer, and never to a smaller one or a multiple of that, even where the two lattices match, so it usually meets the face at many different sites. The work of adhesion is the work to part them, or twice the metal's surface energy if that is less. The contact angle follows from it by the Young–Dupré equation.", "method": "r²SCAN+rVV10 with PAW at 450 eV, in the DFT code. The learned potential PET-MAD searched for the face's reconstruction and the film's placing, and DFT relaxed the lowest that it found, with the ceramic's lower half held and the film's outer layers rigid. There is no dipole correction. The search left different reconstructions on the slab's top and its underside. The ceramic's surface energy is that of a slab with the lower of those two reconstructions on both sides, by r²SCAN+rVV10, with its own PAW datasets and a smooth cutoff centred on 540 eV. Each material's crystal, the ceramic's surface energy, the metal's and an insulator's band edges were calculated once beforehand, and aren't among this design's timed runs. The crystals and edges are from the DFT code, and a surface energy whose method isn't given above is from the DFT code.", "check_against_measurements": {"summary": "The work of adhesion was compared with published wetting, mostly read at second hand (Harding 1970, Ogino 1973, Li 1992, Gladkikh 2015, and others). Nearly all is of liquid drops, whose works were divided by 0.78, the median ratio of the liquids' measured tensions to the calculated surface energies. On 46 pairs, changes were 0.73 J/m² off, against 0.84 for predicting none, but changes of substrate alone were no better than predicting none, and Fe, Co and Ni on silica came out about 1 J/m² too low. So the least change is supported only for a change of metal. A single contact angle, fitted to all pairs, does better, at 0.60. Pairs that reacted in the laboratory were left out, though some are allowed here, such as Ti on MgO. The angle was not scored, and the height and the barrier are unchecked. Three pairs that were found later, on Y₂O₃ and BaTiO₃, were missed by 0.4 to 0.6 J/m², and leave those figures nearly as they are. Only 16 of the listed crystals were compared, so the rest are unchecked, as are films of Sb, Bi and compounds.", "properties": {"work of adhesion": {"bar": "missed, with an error in a change of 0.73 J/m² where at most 0.45 was allowed, and 73% of signs right where 80% were needed", "least_change_taken_as_resolved": "0.8 J/m²"}}, "failed": {"a work of adhesion's change between two substrates": "an error in a change of 0.68 J/m², against a bar of 0.45 and 0.60 for predicting no change"}}, "warnings": ["PET-MAD has no spin and distorts iron films, so this placing is little better than random. A defect left in the film can lower the work by about 0.25 J/m².", "The pair was screened for reactions by a potential with no spin, which can miss this metal's."], "caution": "Some of these results are doubtful; see the notes after them.", "work_of_adhesion_J_per_m2": null, "work_to_part_J_per_m2": null, "work_to_part_before_sides_relax_J_per_m2": null, "work_to_part_by_PET_MAD_J_per_m2": null, "given_back_as_sides_relax_J_per_m2": null, "contact_angle_degrees": null, "metal_surface_energy_J_per_m2": 2.84, "ceramic_surface_energy_mean_of_both_faces_J_per_m2": 1.08, "first_layer_above_highest_ceramic_atom_angstrom": 1.84, "first_layer_to_nearest_ceramic_atom": {"Fe–O": {"least_angstrom": 2.03, "mean_angstrom": 2.68, "film_atoms": 12, "film_atoms_near_the_least": 5, "near_means_within_angstrom": 0.35}, "Fe–Al": {"least_angstrom": 2.63, "mean_angstrom": 3.38, "film_atoms": 12, "film_atoms_near_the_least": 5, "near_means_within_angstrom": 0.35}, "Fe–P": {"least_angstrom": 3.1, "mean_angstrom": 3.5, "film_atoms": 12, "film_atoms_near_the_least": 6, "near_means_within_angstrom": 0.35}}, "in_the_top_angstrom_of_a_cell_of_the_bare_face": "6 O, 1 P and 1 Al, for the reconstruction under the film", "area_angstrom2": 67.5, "film_principal_strains": [-0.0107, -0.0135], "angle_as_laid_between_film_shortest_in_plane_bond_and_face_shortest_repeat_degrees": 0.0, "k_mesh": [5, 2, 1], "electron_barrier_with_HSE06_edges_eV": null, "ceramic_HSE06_gap_on_its_mesh_eV": 7.83, "barrier_range_over_the_middle_atoms_eV": null, "barrier_definition": "The bulk's HSE06 conduction edge, lined up on the electrostatic potential at the slab's middle atoms, less the slab's r²SCAN+rVV10 Fermi level. The range is the span of those atoms' line-ups. That span is between single sites of a thin, relaxed slab, and isn't the mean's error. In 173 test designs the innermost atoms alone moved the mean by at most about 0.25 eV.", "bulk_HSE06_and_r2SCAN_edges_seconds_on_16_CPUs": 29, "crystals": ["AlPO₄ is indexed in P3221, with a = 4.892 Å, c = 10.889 Å, as DFT relaxed it. It started from the Crystallography Open Database's entry 9006404, which PET-MAD relaxed first."], "structure_relaxed_by_PET_MAD": {"cell_angstrom": [[-1.635, 4.611, 0.0], [-13.004, -4.611, 0.0], [0.0, 0.0, 27.067]], "elements": ["O", "O", "Al", "P", "O", "O", "O", "O", "Al", "P", "O", "O", "O", "O", "P", "Al", "O", "O", "O", "O", "Al", "P", "O", "O", "O", "O", "Al", "P", "O", "O", "O", "O", "P", "Al", "O", "O", "O", "O", "Al", "P", "O", "O", "O", "O", "Al", "P", "O", "O", "O", "O", "P", "Al", "O", "O", "Fe", "Fe", "Fe", "Fe", "Fe", "Fe", "Fe", "Fe", "Fe", "Fe", "Fe", "Fe", "Fe", "Fe", "Fe", "Fe", "Fe", "Fe", "Fe", "Fe", "Fe", "Fe", "Fe", "Fe", "Fe", "Fe", "Fe", "Fe", "Fe", "Fe", "Fe", "Fe", "Fe", "Fe", "Fe", "Fe", "Fe", "Fe", "Fe", "Fe", "Fe", "Fe", "Fe", "Fe", "Fe", "Fe", "Fe", "Fe"], "positions_angstrom": [[-1.717, 0.103, 5.5], [-8.666, -0.375, 5.698], [-10.153, 0.272, 6.578], [-2.865, 0.334, 6.524], [-6.642, 1.108, 6.206], [-12.234, -3.357, 6.301], [-3.799, -0.872, 6.6], [-11.198, -1.119, 6.672], [-0.454, 0.154, 6.848], [-7.737, 0.216, 6.794], [-3.781, 1.554, 6.367], [-9.745, -3.112, 6.532], [-1.946, 0.547, 7.758], [-8.841, 1.001, 7.563], [-11.101, -2.605, 7.008], [-5.375, 2.04, 6.966], [-7.082, -0.817, 7.722], [-1.296, 3.596, 7.93], [-11.295, -2.778, 8.524], [-5.792, 1.951, 8.684], [-7.218, -1.161, 9.461], [-1.533, 3.453, 9.464], [-3.398, -0.469, 9.555], [-10.554, -0.31, 9.564], [-2.412, 2.233, 9.752], [-8.168, -2.576, 9.836], [-11.553, -1.703, 9.888], [-5.867, 2.903, 9.888], [-0.629, 0.097, 9.94], [-8.153, 0.163, 10.097], [-13.206, -1.29, 10.175], [-5.667, -1.379, 10.159], [-9.588, 0.606, 10.337], [-2.263, 0.6, 10.176], [-5.212, 2.349, 11.166], [-10.93, -2.343, 11.403], [-9.891, 0.5, 11.842], [-3.036, 0.723, 11.928], [-4.949, 1.179, 12.434], [-10.965, -2.774, 12.854], [-1.534, 2.589, 12.784], [-6.74, -2.043, 13.078], [-11.524, -4.19, 12.893], [-6.36, 0.207, 11.93], [-9.52, 1.188, 13.442], [-2.489, 1.494, 13.211], [-11.89, -1.847, 13.685], [-5.496, 0.054, 14.033], [-9.586, -2.629, 13.551], [-3.879, 2.059, 13.674], [-6.718, -0.528, 13.219], [-13.484, -1.01, 13.863], [-1.909, 0.496, 14.199], [-8.061, -0.046, 13.8], [-19.376, -1.942, 16.13], [-17.704, -0.098, 15.83], [-18.537, -4.247, 16.005], [-16.938, -2.347, 15.782], [-14.617, -1.317, 16.099], [-12.956, 0.484, 15.936], [-11.11, 2.243, 15.795], [-15.506, 0.964, 15.995], [-11.984, -1.792, 15.777], [-10.299, -0.029, 15.918], [-21.719, -2.816, 15.921], [-22.553, -0.455, 15.796], [-21.166, -1.338, 17.56], [-18.908, -0.389, 17.745], [-20.308, -3.697, 17.591], [-18.069, -2.721, 17.736], [-16.448, -0.911, 17.587], [-14.245, 0.266, 17.752], [-12.508, 1.996, 17.683], [-15.619, -3.187, 17.588], [-13.345, -2.104, 17.692], [-11.744, -0.345, 17.689], [-9.945, 1.364, 17.696], [-9.086, -0.963, 17.682], [-19.409, -1.628, 19.548], [-17.514, -0.092, 19.548], [-18.592, -3.934, 19.548], [-16.697, -2.397, 19.548], [-14.802, -0.86, 19.548], [-12.907, 0.677, 19.548], [-11.012, 2.214, 19.548], [-15.62, 1.445, 19.548], [-12.09, -1.628, 19.548], [-10.195, -0.092, 19.548], [-21.304, -3.165, 19.548], [-22.121, -0.86, 19.548], [-20.765, -1.244, 21.567], [-18.87, 0.293, 21.567], [-19.948, -3.549, 21.567], [-18.053, -2.013, 21.567], [-16.158, -0.476, 21.567], [-14.263, 1.061, 21.567], [-12.369, 2.598, 21.567], [-15.341, -2.781, 21.567], [-13.446, -1.244, 21.567], [-11.551, 0.293, 21.567], [-9.656, 1.83, 21.567], [-8.839, -0.476, 21.567]]}, "structure_relaxed_by_DFT": {"cell_angstrom": [[-1.635, 4.611, 0.0], [-13.004, -4.611, 0.0], [0.0, 0.0, 27.067]], "elements": ["O", "O", "Al", "P", "O", "O", "O", "O", "Al", "P", "O", "O", "O", "O", "P", "Al", "O", "O", "O", "O", "Al", "P", "O", "O", "O", "O", "Al", "P", "O", "O", "O", "O", "P", "Al", "O", "O", "O", "O", "Al", "P", "O", "O", "O", "O", "Al", "P", "O", "O", "O", "O", "P", "Al", "O", "O", "Fe", "Fe", "Fe", "Fe", "Fe", "Fe", "Fe", "Fe", "Fe", "Fe", "Fe", "Fe", "Fe", "Fe", "Fe", "Fe", "Fe", "Fe", "Fe", "Fe", "Fe", "Fe", "Fe", "Fe", "Fe", "Fe", "Fe", "Fe", "Fe", "Fe", "Fe", "Fe", "Fe", "Fe", "Fe", "Fe", "Fe", "Fe", "Fe", "Fe", "Fe", "Fe", "Fe", "Fe", "Fe", "Fe", "Fe", "Fe"], "positions_angstrom": [[-1.717, 0.103, 5.5], [-8.666, -0.375, 5.698], [-10.153, 0.272, 6.578], [-2.865, 0.334, 6.524], [-6.642, 1.108, 6.206], [-12.234, -3.357, 6.301], [-3.799, -0.872, 6.6], [-11.198, -1.119, 6.672], [-0.454, 0.154, 6.848], [-7.737, 0.216, 6.794], [-3.781, 1.554, 6.367], [-9.745, -3.112, 6.532], [-1.946, 0.547, 7.758], [-8.841, 1.001, 7.563], [-11.101, -2.605, 7.008], [-5.375, 2.04, 6.966], [-7.082, -0.817, 7.722], [-1.296, 3.596, 7.93], [-11.295, -2.778, 8.524], [-5.792, 1.951, 8.684], [-7.218, -1.161, 9.461], [-1.533, 3.453, 9.464], [-3.398, -0.469, 9.555], [-10.554, -0.31, 9.564], [-2.412, 2.233, 9.752], [-8.168, -2.576, 9.836], [-11.553, -1.703, 9.888], [-5.867, 2.903, 9.888], [-0.629, 0.097, 9.94], [-8.163, 0.165, 10.027], [-13.201, -1.284, 10.161], [-5.662, -1.337, 10.194], [-9.583, 0.606, 10.333], [-2.271, 0.598, 10.224], [-5.15, 2.341, 11.115], [-10.948, -2.48, 11.334], [-9.849, 0.48, 11.831], [-3.07, 0.657, 11.916], [-4.992, 1.159, 12.396], [-11.135, -2.878, 12.796], [-1.594, 2.487, 12.876], [-7.281, -1.744, 12.869], [-11.82, -4.238, 12.835], [-6.585, 0.507, 11.921], [-9.663, 1.329, 13.392], [-2.582, 1.404, 13.248], [-11.958, -1.829, 13.545], [-5.606, -0.082, 13.918], [-9.783, -2.905, 13.552], [-3.97, 1.973, 13.661], [-6.962, -0.3, 13.161], [-13.527, -1.046, 13.897], [-2.076, 0.367, 14.232], [-8.134, 0.396, 13.89], [-19.485, -2.253, 16.237], [-17.6, -0.615, 15.977], [-18.653, -4.585, 15.946], [-16.836, -2.883, 16.116], [-14.81, -1.452, 16.186], [-13.032, 0.109, 16.203], [-11.133, 1.615, 15.882], [-15.635, 0.836, 15.986], [-12.187, -2.165, 16.011], [-10.303, -0.664, 16.154], [-21.426, -3.804, 15.952], [-22.23, -1.536, 16.217], [-20.855, -1.827, 18.146], [-18.947, -0.287, 18.093], [-20.039, -4.137, 18.079], [-18.127, -2.601, 18.14], [-16.253, -1.05, 18.112], [-14.367, 0.5, 18.138], [-12.454, 2.024, 18.081], [-15.42, -3.362, 18.082], [-13.528, -1.82, 18.145], [-11.642, -0.276, 18.137], [-9.754, 1.247, 18.083], [-8.937, -1.057, 18.133], [-19.498, -2.203, 20.156], [-17.604, -0.666, 20.156], [-18.681, -4.508, 20.156], [-16.786, -2.971, 20.156], [-14.892, -1.434, 20.156], [-12.997, 0.102, 20.156], [-11.102, 1.639, 20.156], [-15.709, 0.871, 20.156], [-12.179, -2.203, 20.156], [-10.285, -0.666, 20.156], [-21.393, -3.74, 20.156], [-22.211, -1.434, 20.156], [-20.855, -1.819, 22.174], [-18.96, -0.282, 22.174], [-20.037, -4.124, 22.174], [-18.142, -2.587, 22.174], [-16.248, -1.05, 22.174], [-14.353, 0.487, 22.174], [-12.458, 2.023, 22.174], [-15.43, -3.356, 22.174], [-13.535, -1.819, 22.174], [-11.641, -0.282, 22.174], [-9.746, 1.255, 22.174], [-8.928, -1.05, 22.174]]}, "notes_on_the_results": {"warnings": ["The film wasn't laid on the reconstruction whose surface energy is given, but on a costlier one. On the lower one its height, its structure and any barrier could differ a good deal."], "why_null": "Values of work_of_adhesion_J_per_m2, work_to_part_J_per_m2, work_to_part_before_sides_relax_J_per_m2, work_to_part_by_PET_MAD_J_per_m2, given_back_as_sides_relax_J_per_m2, contact_angle_degrees, electron_barrier_with_HSE06_edges_eV and barrier_range_over_the_middle_atoms_eV that aren't known to be sound are left out."}, "run_times": ["search of a film's placings with PET-MAD (102 atoms): 212 s on 16 vCPUs (AMD EPYC).", "r²SCAN+rVV10 relaxation of a slab (102 atoms): 3,038 s on 60 vCPUs (AMD EPYC).", "r²SCAN+rVV10 relaxation of a slab, 6 runs (48 to 54 atoms): 102 to 916 s each on 16 vCPUs (AMD EPYC).", "r²SCAN+rVV10 levels of a slab (102 atoms): 79 s on 60 vCPUs (Intel Xeon)."]}